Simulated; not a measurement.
{"formula": "ZnNiF4", "space_group": "Cmmm", "property": "orbital make-up of the electronic states", "method": {"name": "r²SCAN+U (U = 2.4 eV on Ni), with Löwdin's projections of the states", "program": "our DFT code", "known_error": "In our tests on eleven compounds of Cr to Ni, VASP's U, which acts on other orbitals than our DFT code's, gave the d states 1 to 9 points more of the valence edge, in one made the lowest empty state another band's, and moved the d states' centre up by up to 0.4 eV and the anion's p down by up to 0.6 in the five where those were compared, while another choice of orbitals often changes a share by 10 to 60% of itself."}, "notes": ["Our DFT code projects the states on free atoms' orbitals, made orthogonal by Löwdin's method, and our own script averages over energy, so counts and shares are approximate.", "A shell's centre is the mean energy of the middle 80% of its filled states, over all its element's atoms, and its marks are the means around their 10% and 90% points. Its count includes its share of the bonds, so a formally empty shell has one too.", "What a shell has below the lowest energy that is counted, as in the 2s bands of N, O and F, is left out, so its count can be short.", "In our tests against measurement (in arXiv:1505.05245 and arXiv:2007.11150), r²SCAN put the d states of Zn and Cd 1.6 to 3.2 eV too high.", "Energies are from the valence-band top, and states are counted down to −12 eV, or −17 for Zn 3d. A shell may have gaps between its marks, so its centre is a mean and needn't be a level. Weight in a distant band can pull a mark far out, and the centre too.", "The U lowers the filled states of the shell that it acts on and raises the empty ones, so these figures depend on its size.", "The shares of the highest filled and the lowest empty state are means over any states that are degenerate with them. Those within 0.3 eV can differ, since a flatter band nearby can outweigh that state.", "The remaining notes are on the crystal's structure and ground state.", "In our tests on five chlorides and bromides, the gap in r²SCAN with a U was up to 1.5 eV too narrow. We have tested no fluoride, whose gap may be several eV too narrow.", "r²SCAN+U can choose the wrong magnetic order, or give one to a crystal that really has none."], "caution": "Some of these results are doubtful; see the notes after them.", "values": {"filled_shells": {"Zn 3d": {"electrons_per_atom": 10.0, "centre_eV": -3.37, "lower_mark_eV": -5.2, "upper_mark_eV": -1.4}, "Ni 3d": {"electrons_per_atom": 8.1, "centre_eV": -1.83, "lower_mark_eV": -4.9, "upper_mark_eV": -0.5}, "F 2p": {"electrons_per_atom": 5.8, "centre_eV": -3.4, "lower_mark_eV": -5.5, "upper_mark_eV": -1.2}}, "shares_within_0.3_eV_of_the_valence_band_top_percent": {"F 2p": 46, "Ni 3d": 40, "Zn 3d": 13, "the rest": 1}, "shares_within_0.3_eV_of_the_conduction_band_bottom_percent": {"F 2p": 3, "Ni 3d": 2, "the rest": 95}, "shares_of_the_highest_filled_state_percent": {"F 2p": 47, "Ni 3d": 39, "Zn 3d": 13, "the rest": 1}, "shares_of_the_lowest_empty_state_percent": {"F 2p": 1, "the rest": 99}}, "structure": {"cell": {"a": 6.63, "b": 6.62, "c": 3.101}, "sites": [["Zn", "2a", 0, 0, 0], ["Ni", "2c", 0.5, 0, 0.5], ["F", "4g", 0.3048, 0, 0], ["F", "4j", 0, 0.1981, 0.5]], "relaxed_in": "r²SCAN+U (U = 2.4 eV on Ni)", "starting_structure": "a calculated one from the Open Quantum Materials Database"}, "ground_state": {"method": "r²SCAN+U", "program": "our DFT code", "energy_above_hull_meV_per_atom": 2, "magnetic_order": "antiferromagnetic"}, "notes_on_the_results": {"notes": ["The rest of the states lies in shells that aren't named, such as most elements' outer s, or in no orbital, as between the atoms. At the conduction-band bottom it is so large that the named shells are a poor description. Most metals' empty p shells aren't projected on, so their neighbours' counts and shares take in part of that weight."]}, "run_times": {"this_property": ["Our DFT code, r²SCAN+U single point with density of states (12 atoms, 150 k-points, 1,452-point k-mesh for the density of states, spin-polarised): 41 s on 16 vCPUs (AMD EPYC)."]}}